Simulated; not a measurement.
{"formula": "Mg2Ti3O8", "space_group": "P6_3mc", "property": "second-order optical susceptibility", "method": {"name": "r²SCAN perturbation theory to third order, for the electrons at low frequency with the ions held", "program": "The DFT code, with our own scripts for the figures over directions", "known_error": "In our tests on 17 crystals with gaps over 1.5 eV in r²SCAN, a main entry was typically 15% from the one measured with infrared light and at worst 3 times it, in NaNO₂, and small entries were far rougher."}, "notes": ["The response has local fields but no excitons, and keeps r²SCAN's own gap, which is about 3.2 eV on its k-mesh, though a mesh can miss the band edges.", "d is half of χ⁽²⁾, in Voigt's notation with x along a and z along c. Symmetry, and Kleinman's at low frequency, gives the entries that aren't listed, and all change sign in the inverted crystal.", "A powder's d is Kurtz and Perry's root mean square over orientations, which ignores phase matching. The largest d is a size, without its sign.", "Miller's ratio is the powder's d over the cube of the mean linear susceptibility.", "The remaining notes are on the crystal's structure and ground state.", "In a wide-gap oxide of Ti, V, Nb, Ta, Mo or W, the gap in r²SCAN is typically 0 to 15% below the measured edge of absorption, by our tests."], "caution": "Some of these results are doubtful; see the notes after them.", "values": {"powder_d_pm_per_V": 2.07, "largest_d_with_pump_and_harmonic_polarised_alike_pm_per_V": 2.4, "light_polarised_for_that_d": "at θ = 57° from z, at any φ", "d_pm_per_V": {"d31": -2.17, "d33": 0.65}, "refractive_indices_for_light_polarised": {"across c": 2.283, "along c": 1.822}, "miller_ratio_pm_per_V": 0.045}, "structure": {"cell": {"a": 5.915, "c": 9.341}, "sites": [["Mg", "2b", "1/3", "2/3", 0], ["Mg", "2b", "1/3", "2/3", 0.3931], ["Ti", "6c", 0.1628, 0.8372, 0.6726], ["O", "2a", 0, 0, 0.0649], ["O", "2b", "1/3", "2/3", 0.7856], ["O", "6c", 0.1634, 0.8366, 0.2713], ["O", "6c", 0.4811, 0.5189, 0.5503]], "relaxed_in": "r²SCAN", "starting_structure": "a calculated one from the Materials Project"}, "ground_state": {"method": "r²SCAN", "program": "dft", "energy_above_hull_meV_per_atom": 48, "magnetic_order": "none"}, "notes_on_the_results": {"notes": ["A vibration at Γ is imaginary, at 84i cm⁻¹, so in r²SCAN the crystal would distort, unless zero-point motion or heat holds it. The values are for the structure as it stands.", "The remaining notes are on the crystal's structure and ground state.", "Learned potentials relaxed some other structures of this formula and put them higher, and DFT didn't calculate them, so one may still be lower."]}, "run_times": {"this_property": ["r²SCAN DFPT Raman tensors and χ⁽²⁾ with their ground state (26 atoms, 18 k-points, 75-point k-mesh for the density and further k-points of its own for the field's response): 79 s on 16 vCPUs (AMD EPYC)."]}}